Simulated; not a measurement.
{"formula": "Tl2CaMgBr6", "space_group": "R-3", "property": "Bader charges", "method": {"name": "r²SCAN+rVV10, with Bader's analysis of the density", "program": "our DFT code", "known_error": "In our tests on over 100 crystals, our DFT code's and VASP's mean charges of an element differed by 0.01 e in the median, and by about 0.3 e at most, in perchlorates, where our DFT code's match a calculation with all the electrons."}, "notes": ["A Bader charge is not an oxidation state: in a salt it's usually smaller, and in an alloy it also counts how the atoms share the space.", "Our own script averages the atoms' charges, and gives any maximum of the density on a bond between two like atoms of a non-metal or metalloid to those atoms.", "The values leave out spin–orbit coupling.", "The remaining notes are on the crystal's structure and ground state.", "Without spin–orbit coupling, the gap in r²SCAN+rVV10 of a halide of Tl or Pb is typically about 10% too narrow.", "With spin–orbit coupling a gap in r²SCAN+rVV10 is usually too narrow, so it needn't be nearer the real one than the gap without."], "values": {"mean_charges_e": {"Tl": 0.73, "Ca": 1.56, "Mg": 1.72, "Br": -0.79}, "mean_basin_volumes_Å3": {"Tl": 33.3, "Ca": 13.4, "Mg": 5.8, "Br": 37.5}}, "structure": {"cell": {"a": 7.707, "c": 18.125}, "sites": [["Tl", "6c", 0, 0, 0.2631], ["Ca", "3a", 0, 0, 0], ["Mg", "3b", 0, 0, 0.5], ["Br", "18f", 0.0169, 0.4344, 0.2494]], "relaxed_in": "r²SCAN+rVV10", "starting_structure": "a calculated one from the Alexandria database"}, "ground_state": {"method": "r²SCAN+rVV10", "program": "our DFT code", "energy_above_hull_meV_per_atom": 38, "magnetic_order": "none"}, "notes_on_the_results": {"notes": ["The remaining notes are on the crystal's structure and ground state.", "The crystal's relaxation began in space group R3 with 10 atoms in the primitive cell, and ended within 0.03 Å of the higher symmetry of space group R-3."]}, "run_times": {"this_property": ["Our DFT code, r²SCAN+rVV10 single point with Bader charges (10 atoms, 5×5×5 k-mesh): 30 s on 4 vCPUs (Intel Xeon)."]}}